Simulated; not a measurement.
{"series": "Ions by the loss of X from TaCl2X, in the gas", "what_changes": "the ligand X", "about": "These values are gathered from the members' own records, and the series may have further members that aren't given here. A pair of members is compared in the methods that have both. The methods disagree on it if two put it in opposite orders, each by more than any stated margin, and it's otherwise too close to tell if one is within that margin. Signs are counted likewise. A percentage is null where the mean size is within the margin. Agreement between methods doesn't show that they're right.", "quantities": [{"quantity": "the threshold at 0 K of dissociative attachment, with the electron on what is lost, in eV", "methods_and_checks": ["A threshold is the least energy that an electron has to bring for the parts at rest, with no barrier or resonance calculated, and a negative one means that the step gives out energy. Single points in PySCF, in a triple-zeta basis with diffuse functions (quadruple zeta for CCSD(T)), on ωB97X-D3(BJ) structures, with a shared spin–orbit shift and, unless the value is vertical, zero-point energy. A member may never have been made. Each ion has the lowest form that any start reached. Other isomers weren't searched for, and may lie lower. Thresholds of attachment aren't checked against measurements."], "members": [{"member": "e⁻ + TaHCl2 → TaCl2 + H⁻ (X = H)", "note": "The methods disagree on the spin of TaCl2: the doublet is lower in ωB97M-V, by up to 0.03 eV. The relaxed TaCl2 is taken as the quartet in every method.", "ωB97M-V": 2.39, "PBE0-D3(BJ)": 2.39, "r²SCAN-D4": 2.37, "B2GP-PLYP-D3(BJ)": 2.5, "CCSD(T)": 2.33}, {"member": "e⁻ + TaMeCl2 → TaCl2 + CH3⁻ (X = Me)", "note": "The methods disagree on the spin of TaMeCl2: the singlet is lower in ωB97M-V, by up to 0.02 eV. The relaxed TaMeCl2 is taken as the triplet in every method. The methods disagree on the spin of TaCl2: the doublet is lower in ωB97M-V, by up to 0.03 eV. The relaxed TaCl2 is taken as the quartet in every method.", "ωB97M-V": 3.06, "PBE0-D3(BJ)": 3.08, "r²SCAN-D4": 3.06, "B2GP-PLYP-D3(BJ)": 3.07, "CCSD(T)": 2.91}, {"member": "e⁻ + TaEtCl2 → TaCl2 + C2H5⁻ (X = Et)", "note": "The methods disagree on the spin of TaCl2: the doublet is lower in ωB97M-V, by up to 0.03 eV. The relaxed TaCl2 is taken as the quartet in every method. The singlet of TaEtCl2 lies too close to its triplet to be sure of its spin.", "ωB97M-V": 3.16, "PBE0-D3(BJ)": 3.21, "r²SCAN-D4": 3.18, "B2GP-PLYP-D3(BJ)": 3.22, "CCSD(T)": 3.04}, {"member": "e⁻ + TaFCl2 → TaCl2 + F⁻ (X = F)", "note": "The methods disagree on the spin of TaCl2: the doublet is lower in ωB97M-V, by up to 0.03 eV. The relaxed TaCl2 is taken as the quartet in every method. The triplet of TaFCl2 lies too close to its singlet to be sure of its spin. Its own record has more doubts.", "ωB97M-V": 3.23, "PBE0-D3(BJ)": 3.02, "r²SCAN-D4": 3.2, "B2GP-PLYP-D3(BJ)": 3.07, "CCSD(T)": 3.07}, {"member": "e⁻ + TaCl3 → TaCl2 + Cl⁻ (X = Cl)", "note": "The methods disagree on the spin of TaCl3: the triplet is lower in PBE0-D3(BJ), by up to 0.03 eV. The relaxed TaCl3 is taken as the singlet in every method. The methods disagree on the spin of TaCl2: the doublet is lower in ωB97M-V, by up to 0.03 eV. The relaxed TaCl2 is taken as the quartet in every method. Its own record has more doubts.", "ωB97M-V": 1.38, "PBE0-D3(BJ)": 1.23, "r²SCAN-D4": 1.34, "B2GP-PLYP-D3(BJ)": 1.36, "CCSD(T)": 1.27}, {"member": "e⁻ + TaCl2Br → TaCl2 + Br⁻ (X = Br)", "note": "The methods disagree on the spin of TaCl2Br: the singlet is lower in ωB97M-V, by up to 0.04 eV. The relaxed TaCl2Br is taken as the triplet in every method. The methods disagree on the spin of TaCl2: the doublet is lower in ωB97M-V, by up to 0.03 eV. The relaxed TaCl2 is taken as the quartet in every method.", "ωB97M-V": 0.81, "PBE0-D3(BJ)": 0.8, "r²SCAN-D4": 0.83, "B2GP-PLYP-D3(BJ)": 0.89, "CCSD(T)": 0.72}, {"member": "e⁻ + TaCl2I → TaCl2 + I⁻ (X = I)", "note": "The methods disagree on the spin of TaCl2: the doublet is lower in ωB97M-V, by up to 0.03 eV. The relaxed TaCl2 is taken as the quartet in every method. The singlet of TaCl2I lies too close to its triplet to be sure of its spin.", "ωB97M-V": 0.35, "PBE0-D3(BJ)": 0.37, "r²SCAN-D4": 0.38, "B2GP-PLYP-D3(BJ)": 0.52, "CCSD(T)": 0.29}, {"member": "e⁻ + TaCl2(NH2) → TaCl2 + NH2⁻ (X = NH2, amido)", "note": "The methods disagree on the spin of TaCl2(NH2): the triplet is lower in PBE0-D3(BJ), by up to 0.06 eV. The relaxed TaCl2(NH2) is taken as the singlet in every method. The methods disagree on the spin of TaCl2: the doublet is lower in ωB97M-V, by up to 0.03 eV. The relaxed TaCl2 is taken as the quartet in every method. Its own record has more doubts.", "ωB97M-V": 3.9, "PBE0-D3(BJ)": 3.79, "r²SCAN-D4": 3.85, "B2GP-PLYP-D3(BJ)": 3.84, "CCSD(T)": 3.67}, {"member": "e⁻ + TaCl2(NMe2) → TaCl2 + NMe2⁻ (X = NMe2, dimethylamido)", "note": "The methods disagree on the spin of TaCl2(NMe2): the triplet is lower in PBE0-D3(BJ), by up to 0.02 eV. The relaxed TaCl2(NMe2) is taken as the singlet in every method. The methods disagree on the spin of TaCl2: the doublet is lower in ωB97M-V, by up to 0.03 eV. The relaxed TaCl2 is taken as the quartet in every method. Its own record has more doubts.", "ωB97M-V": 3.64, "PBE0-D3(BJ)": 3.48, "r²SCAN-D4": 3.51, "B2GP-PLYP-D3(BJ)": 3.71, "CCSD(T)": 3.58}, {"member": "e⁻ + TaCl2(OH) → TaCl2 + OH⁻ (X = OH, hydroxo)", "note": "The methods disagree on the spin of TaCl2: the doublet is lower in ωB97M-V, by up to 0.03 eV. The relaxed TaCl2 is taken as the quartet in every method. The triplet of TaCl2(OH) lies too close to its singlet to be sure of its spin. Its own record has more doubts.", "ωB97M-V": 3.86, "PBE0-D3(BJ)": 3.67, "r²SCAN-D4": 3.77, "B2GP-PLYP-D3(BJ)": 3.74, "CCSD(T)": 3.65}, {"member": "e⁻ + TaCl2(OMe) → TaCl2 + OCH3⁻ (X = OMe, methoxo)", "note": "The methods disagree on the spin of TaCl2: the doublet is lower in ωB97M-V, by up to 0.03 eV. The relaxed TaCl2 is taken as the quartet in every method. In ωB97M-V, TaCl2(OMe) is a mixture of spins (⟨S²⟩ is 0.26, against 0.00 for a pure singlet), and no energy is corrected for that.", "ωB97M-V": 3.68, "PBE0-D3(BJ)": 3.45, "r²SCAN-D4": 3.53, "B2GP-PLYP-D3(BJ)": 3.68, "CCSD(T)": 3.59}, {"member": "e⁻ + TaCl2(OEt) → TaCl2 + OEt⁻ (X = OEt, ethoxo)", "note": "The methods disagree on the spin of TaCl2: the doublet is lower in ωB97M-V, by up to 0.03 eV. The relaxed TaCl2 is taken as the quartet in every method. In ωB97M-V, TaCl2(OEt) is a mixture of spins (⟨S²⟩ is 0.25, against 0.00 for a pure singlet), and no energy is corrected for that.", "ωB97M-V": 3.6, "PBE0-D3(BJ)": 3.38, "r²SCAN-D4": 3.43, "B2GP-PLYP-D3(BJ)": 3.61, "CCSD(T)": 3.55}], "agreement": {"margin": 0.05, "all methods": {"on_each_member's_sign": {"agree": 12, "disagree": 0}, "on_each_pair's_order": {"agree": 59, "disagree": 2, "too_close_to_tell": 5}}, "PBE0-D3(BJ) against ωB97M-V": {"on_each_member's_sign": {"agree": 12, "disagree": 0}, "on_each_pair's_order": {"agree": 61, "disagree": 2, "too_close_to_tell": 3}, "mean_difference": -0.0992, "mean_absolute_difference_as_percent_of_the_mean_size": 4.1, "mean_absolute_difference_in_changes_between_members_as_percent_of_their_mean_size": 9.2}, "r²SCAN-D4 against ωB97M-V": {"on_each_member's_sign": {"agree": 12, "disagree": 0}, "on_each_pair's_order": {"agree": 62, "disagree": 0, "too_close_to_tell": 4}, "mean_difference": -0.0508, "mean_absolute_difference_as_percent_of_the_mean_size": 2.3, "mean_absolute_difference_in_changes_between_members_as_percent_of_their_mean_size": 5.9}, "B2GP-PLYP-D3(BJ) against ωB97M-V": {"on_each_member's_sign": {"agree": 12, "disagree": 0}, "on_each_pair's_order": {"agree": 60, "disagree": 1, "too_close_to_tell": 5}, "mean_difference": 0.0125, "mean_absolute_difference_as_percent_of_the_mean_size": 2.6, "mean_absolute_difference_in_changes_between_members_as_percent_of_their_mean_size": 8.1}, "CCSD(T) against ωB97M-V": {"on_each_member's_sign": {"agree": 12, "disagree": 0}, "on_each_pair's_order": {"agree": 61, "disagree": 0, "too_close_to_tell": 5}, "mean_difference": -0.116, "mean_absolute_difference_as_percent_of_the_mean_size": 4.2, "mean_absolute_difference_in_changes_between_members_as_percent_of_their_mean_size": 5.1}}}, {"quantity": "the threshold at 0 K of dissociative ionisation, in eV", "methods_and_checks": ["A threshold is the least energy that an electron has to bring for the parts at rest, with no barrier or resonance calculated, and a negative one means that the step gives out energy. Single points in PySCF, in a triple-zeta basis with diffuse functions (quadruple zeta for CCSD(T)), on ωB97X-D3(BJ) structures, with a shared spin–orbit shift and, unless the value is vertical, zero-point energy. A member may never have been made. Each ion has the lowest form that any start reached. Other isomers weren't searched for, and may lie lower. The check that follows covers only the members that are marked as within it. On 16 measured thresholds of dissociative ionisation (of halomethanes, three hydrides and three carbonyls), ωB97M-V is off by a mean of 0.25 eV (2.1%), which passes the limit of 3% that was set beforehand, as do its trends."], "members": [{"member": "e⁻ + TaHCl2 → TaCl2⁺ + H + 2 e⁻ (X = H)", "ωB97M-V": 10.87, "PBE0-D3(BJ)": 10.73, "r²SCAN-D4": 10.74, "B2GP-PLYP-D3(BJ)": 10.72, "CCSD(T)": 10.87}, {"member": "e⁻ + TaMeCl2 → TaCl2⁺ + CH3 + 2 e⁻ (X = Me)", "note": "The methods disagree on the spin of TaMeCl2: the singlet is lower in ωB97M-V, by up to 0.02 eV. The relaxed TaMeCl2 is taken as the triplet in every method.", "ωB97M-V": 10.83, "PBE0-D3(BJ)": 10.76, "r²SCAN-D4": 10.62, "B2GP-PLYP-D3(BJ)": 10.72, "CCSD(T)": 10.78}, {"member": "e⁻ + TaEtCl2 → TaCl2⁺ + C2H5 + 2 e⁻ (X = Et)", "note": "The singlet of TaEtCl2 lies too close to its triplet to be sure of its spin.", "ωB97M-V": 10.64, "PBE0-D3(BJ)": 10.57, "r²SCAN-D4": 10.44, "B2GP-PLYP-D3(BJ)": 10.59, "CCSD(T)": 10.64}, {"member": "e⁻ + TaFCl2 → TaCl2⁺ + F + 2 e⁻ (X = F)", "note": "The triplet of TaFCl2 lies too close to its singlet to be sure of its spin. In ωB97M-V, TaFCl2 is a mixture of spins (⟨S²⟩ is 0.29, against 0.00 for a pure singlet), and no energy is corrected for that.", "ωB97M-V": 14.28, "PBE0-D3(BJ)": 14.0, "r²SCAN-D4": 14.18, "B2GP-PLYP-D3(BJ)": 14.13, "CCSD(T)": 14.24}, {"member": "e⁻ + TaCl3 → TaCl2⁺ + Cl + 2 e⁻ (X = Cl)", "note": "The methods disagree on the spin of TaCl3: the triplet is lower in PBE0-D3(BJ), by up to 0.03 eV. The relaxed TaCl3 is taken as the singlet in every method. In ωB97M-V, TaCl3 is a mixture of spins (⟨S²⟩ is 0.43, against 0.00 for a pure singlet), and no energy is corrected for that.", "ωB97M-V": 12.68, "PBE0-D3(BJ)": 12.51, "r²SCAN-D4": 12.61, "B2GP-PLYP-D3(BJ)": 12.58, "CCSD(T)": 12.61}, {"member": "e⁻ + TaCl2Br → TaCl2⁺ + Br + 2 e⁻ (X = Br)", "note": "The methods disagree on the spin of TaCl2Br: the singlet is lower in ωB97M-V, by up to 0.04 eV. The relaxed TaCl2Br is taken as the triplet in every method.", "ωB97M-V": 11.76, "PBE0-D3(BJ)": 11.82, "r²SCAN-D4": 11.85, "B2GP-PLYP-D3(BJ)": 11.83, "CCSD(T)": 11.81}, {"member": "e⁻ + TaCl2I → TaCl2⁺ + I + 2 e⁻ (X = I)", "note": "The spin–orbit shift, which is only rough for a transition metal's ions, is 0.33 eV for this value. The singlet of TaCl2I lies too close to its triplet to be sure of its spin.", "ωB97M-V": 11.0, "PBE0-D3(BJ)": 11.1, "r²SCAN-D4": 11.07, "B2GP-PLYP-D3(BJ)": 11.14, "CCSD(T)": 11.05}, {"member": "e⁻ + TaCl2(NH2) → TaCl2⁺ + NH2 + 2 e⁻ (X = NH2, amido)", "note": "The methods disagree on the spin of TaCl2(NH2): the triplet is lower in PBE0-D3(BJ), by up to 0.06 eV. The relaxed TaCl2(NH2) is taken as the singlet in every method. In ωB97M-V, TaCl2(NH2) is a mixture of spins (⟨S²⟩ is 0.53, against 0.00 for a pure singlet), and no energy is corrected for that.", "ωB97M-V": 12.28, "PBE0-D3(BJ)": 12.09, "r²SCAN-D4": 12.08, "B2GP-PLYP-D3(BJ)": 12.19, "CCSD(T)": 12.21}, {"member": "e⁻ + TaCl2(NMe2) → TaCl2⁺ + NMe2 + 2 e⁻ (X = NMe2, dimethylamido)", "note": "The methods disagree on the spin of TaCl2(NMe2): the triplet is lower in PBE0-D3(BJ), by up to 0.02 eV. The relaxed TaCl2(NMe2) is taken as the singlet in every method. In ωB97M-V, TaCl2(NMe2) is a mixture of spins (⟨S²⟩ is 0.37, against 0.00 for a pure singlet), and no energy is corrected for that.", "ωB97M-V": 11.82, "PBE0-D3(BJ)": 11.64, "r²SCAN-D4": 11.61, "B2GP-PLYP-D3(BJ)": 11.88, "CCSD(T)": 11.92}, {"member": "e⁻ + TaCl2(OH) → TaCl2⁺ + OH + 2 e⁻ (X = OH, hydroxo)", "note": "The triplet of TaCl2(OH) lies too close to its singlet to be sure of its spin. In ωB97M-V, TaCl2(OH) is a mixture of spins (⟨S²⟩ is 0.32, against 0.00 for a pure singlet), and no energy is corrected for that.", "ωB97M-V": 13.28, "PBE0-D3(BJ)": 13.01, "r²SCAN-D4": 13.08, "B2GP-PLYP-D3(BJ)": 13.18, "CCSD(T)": 13.26}, {"member": "e⁻ + TaCl2(OMe) → TaCl2⁺ + OCH3 + 2 e⁻ (X = OMe, methoxo)", "note": "In ωB97M-V, TaCl2(OMe) is a mixture of spins (⟨S²⟩ is 0.26, against 0.00 for a pure singlet), and no energy is corrected for that.", "ωB97M-V": 12.86, "PBE0-D3(BJ)": 12.58, "r²SCAN-D4": 12.62, "B2GP-PLYP-D3(BJ)": 12.89, "CCSD(T)": 12.96}, {"member": "e⁻ + TaCl2(OEt) → TaCl2⁺ + OEt + 2 e⁻ (X = OEt, ethoxo)", "note": "In ωB97M-V, TaCl2(OEt) is a mixture of spins (⟨S²⟩ is 0.25, against 0.00 for a pure singlet), and no energy is corrected for that. OEt keeps 1 imaginary mode, of up to 64i cm⁻¹, which pushing the atoms that way didn't remove.", "ωB97M-V": 12.87, "PBE0-D3(BJ)": 12.59, "r²SCAN-D4": 12.62, "B2GP-PLYP-D3(BJ)": 12.92, "CCSD(T)": 13.03}], "agreement": {"margin": 0.05, "all methods": {"on_each_member's_sign": {"agree": 12, "disagree": 0}, "on_each_pair's_order": {"agree": 61, "disagree": 1, "too_close_to_tell": 4}}, "PBE0-D3(BJ) against ωB97M-V": {"on_each_member's_sign": {"agree": 12, "disagree": 0}, "on_each_pair's_order": {"agree": 63, "disagree": 1, "too_close_to_tell": 2}, "mean_difference": -0.147, "mean_absolute_difference_as_percent_of_the_mean_size": 1.4, "mean_absolute_difference_in_changes_between_members_as_percent_of_their_mean_size": 11.1}, "r²SCAN-D4 against ωB97M-V": {"on_each_member's_sign": {"agree": 12, "disagree": 0}, "on_each_pair's_order": {"agree": 61, "disagree": 1, "too_close_to_tell": 4}, "mean_difference": -0.138, "mean_absolute_difference_as_percent_of_the_mean_size": 1.4, "mean_absolute_difference_in_changes_between_members_as_percent_of_their_mean_size": 9.3}, "B2GP-PLYP-D3(BJ) against ωB97M-V": {"on_each_member's_sign": {"agree": 12, "disagree": 0}, "on_each_pair's_order": {"agree": 63, "disagree": 0, "too_close_to_tell": 3}, "mean_difference": -0.0333, "mean_absolute_difference_as_percent_of_the_mean_size": 0.8, "mean_absolute_difference_in_changes_between_members_as_percent_of_their_mean_size": 8.5}, "CCSD(T) against ωB97M-V": {"on_each_member's_sign": {"agree": 12, "disagree": 0}, "on_each_pair's_order": {"agree": 64, "disagree": 0, "too_close_to_tell": 2}, "mean_difference": 0.0175, "mean_absolute_difference_as_percent_of_the_mean_size": 0.5, "mean_absolute_difference_in_changes_between_members_as_percent_of_their_mean_size": 6.5}}}, {"quantity": "the threshold at 0 K of dissociative attachment, with the electron on what remains, in eV", "methods_and_checks": ["A threshold is the least energy that an electron has to bring for the parts at rest, with no barrier or resonance calculated, and a negative one means that the step gives out energy. Single points in PySCF, in a triple-zeta basis with diffuse functions (quadruple zeta for CCSD(T)), on ωB97X-D3(BJ) structures, with a shared spin–orbit shift and, unless the value is vertical, zero-point energy. A member may never have been made. Each ion has the lowest form that any start reached. Other isomers weren't searched for, and may lie lower. Thresholds of attachment aren't checked against measurements."], "members": [{"member": "e⁻ + TaHCl2 → TaCl2⁻ + H (X = H)", "note": "The methods disagree on the spin of TaCl2⁻: the singlet is lower in r²SCAN-D4, by up to 0.10 eV. The relaxed TaCl2⁻ is taken as the triplet in every method.", "ωB97M-V": 1.45, "PBE0-D3(BJ)": 1.63, "r²SCAN-D4": 1.85, "B2GP-PLYP-D3(BJ)": 1.45, "CCSD(T)": 1.43}, {"member": "e⁻ + TaMeCl2 → TaCl2⁻ + CH3 (X = Me)", "note": "The methods disagree on the spin of TaMeCl2: the singlet is lower in ωB97M-V, by up to 0.02 eV. The relaxed TaMeCl2 is taken as the triplet in every method. The methods disagree on the spin of TaCl2⁻: the singlet is lower in r²SCAN-D4, by up to 0.10 eV. The relaxed TaCl2⁻ is taken as the triplet in every method.", "ωB97M-V": 1.41, "PBE0-D3(BJ)": 1.66, "r²SCAN-D4": 1.73, "B2GP-PLYP-D3(BJ)": 1.46, "CCSD(T)": 1.34}, {"member": "e⁻ + TaEtCl2 → TaCl2⁻ + C2H5 (X = Et)", "note": "The methods disagree on the spin of TaCl2⁻: the singlet is lower in r²SCAN-D4, by up to 0.10 eV. The relaxed TaCl2⁻ is taken as the triplet in every method. The singlet of TaEtCl2 lies too close to its triplet to be sure of its spin.", "ωB97M-V": 1.22, "PBE0-D3(BJ)": 1.47, "r²SCAN-D4": 1.54, "B2GP-PLYP-D3(BJ)": 1.32, "CCSD(T)": 1.2}, {"member": "e⁻ + TaFCl2 → TaCl2⁻ + F (X = F)", "note": "The methods disagree on the spin of TaCl2⁻: the singlet is lower in r²SCAN-D4, by up to 0.10 eV. The relaxed TaCl2⁻ is taken as the triplet in every method. The triplet of TaFCl2 lies too close to its singlet to be sure of its spin. Its own record has more doubts.", "ωB97M-V": 4.86, "PBE0-D3(BJ)": 4.9, "r²SCAN-D4": 5.28, "B2GP-PLYP-D3(BJ)": 4.87, "CCSD(T)": 4.8}, {"member": "e⁻ + TaCl3 → TaCl2⁻ + Cl (X = Cl)", "note": "The methods disagree on the spin of TaCl3: the triplet is lower in PBE0-D3(BJ), by up to 0.03 eV. The relaxed TaCl3 is taken as the singlet in every method. The methods disagree on the spin of TaCl2⁻: the singlet is lower in r²SCAN-D4, by up to 0.10 eV. The relaxed TaCl2⁻ is taken as the triplet in every method. Its own record has more doubts.", "ωB97M-V": 3.26, "PBE0-D3(BJ)": 3.41, "r²SCAN-D4": 3.71, "B2GP-PLYP-D3(BJ)": 3.31, "CCSD(T)": 3.17}, {"member": "e⁻ + TaCl2Br → TaCl2⁻ + Br (X = Br)", "note": "The methods disagree on the spin of TaCl2Br: the singlet is lower in ωB97M-V, by up to 0.04 eV. The relaxed TaCl2Br is taken as the triplet in every method. The methods disagree on the spin of TaCl2⁻: the singlet is lower in r²SCAN-D4, by up to 0.10 eV. The relaxed TaCl2⁻ is taken as the triplet in every method.", "ωB97M-V": 2.34, "PBE0-D3(BJ)": 2.72, "r²SCAN-D4": 2.96, "B2GP-PLYP-D3(BJ)": 2.56, "CCSD(T)": 2.37}, {"member": "e⁻ + TaCl2I → TaCl2⁻ + I (X = I)", "note": "The methods disagree on the spin of TaCl2⁻: the singlet is lower in r²SCAN-D4, by up to 0.10 eV. The relaxed TaCl2⁻ is taken as the triplet in every method. The singlet of TaCl2I lies too close to its triplet to be sure of its spin.", "ωB97M-V": 1.58, "PBE0-D3(BJ)": 2.0, "r²SCAN-D4": 2.18, "B2GP-PLYP-D3(BJ)": 1.87, "CCSD(T)": 1.61}, {"member": "e⁻ + TaCl2(NH2) → TaCl2⁻ + NH2 (X = NH2, amido)", "note": "The methods disagree on the spin of TaCl2(NH2): the triplet is lower in PBE0-D3(BJ), by up to 0.06 eV. The relaxed TaCl2(NH2) is taken as the singlet in every method. The methods disagree on the spin of TaCl2⁻: the singlet is lower in r²SCAN-D4, by up to 0.10 eV. The relaxed TaCl2⁻ is taken as the triplet in every method. Its own record has more doubts.", "ωB97M-V": 2.87, "PBE0-D3(BJ)": 2.98, "r²SCAN-D4": 3.19, "B2GP-PLYP-D3(BJ)": 2.92, "CCSD(T)": 2.77}, {"member": "e⁻ + TaCl2(NMe2) → TaCl2⁻ + NMe2 (X = NMe2, dimethylamido)", "note": "The methods disagree on the spin of TaCl2(NMe2): the triplet is lower in PBE0-D3(BJ), by up to 0.02 eV. The relaxed TaCl2(NMe2) is taken as the singlet in every method. The methods disagree on the spin of TaCl2⁻: the singlet is lower in r²SCAN-D4, by up to 0.10 eV. The relaxed TaCl2⁻ is taken as the triplet in every method. Its own record has more doubts.", "ωB97M-V": 2.4, "PBE0-D3(BJ)": 2.54, "r²SCAN-D4": 2.71, "B2GP-PLYP-D3(BJ)": 2.61, "CCSD(T)": 2.48}, {"member": "e⁻ + TaCl2(OH) → TaCl2⁻ + OH (X = OH, hydroxo)", "note": "The methods disagree on the spin of TaCl2⁻: the singlet is lower in r²SCAN-D4, by up to 0.10 eV. The relaxed TaCl2⁻ is taken as the triplet in every method. The triplet of TaCl2(OH) lies too close to its singlet to be sure of its spin. Its own record has more doubts.", "ωB97M-V": 3.86, "PBE0-D3(BJ)": 3.9, "r²SCAN-D4": 4.18, "B2GP-PLYP-D3(BJ)": 3.91, "CCSD(T)": 3.82}, {"member": "e⁻ + TaCl2(OMe) → TaCl2⁻ + OCH3 (X = OMe, methoxo)", "note": "The methods disagree on the spin of TaCl2⁻: the singlet is lower in r²SCAN-D4, by up to 0.10 eV. The relaxed TaCl2⁻ is taken as the triplet in every method. In ωB97M-V, TaCl2(OMe) is a mixture of spins (⟨S²⟩ is 0.26, against 0.00 for a pure singlet), and no energy is corrected for that.", "ωB97M-V": 3.44, "PBE0-D3(BJ)": 3.48, "r²SCAN-D4": 3.72, "B2GP-PLYP-D3(BJ)": 3.62, "CCSD(T)": 3.52}, {"member": "e⁻ + TaCl2(OEt) → TaCl2⁻ + OEt (X = OEt, ethoxo)", "note": "The methods disagree on the spin of TaCl2⁻: the singlet is lower in r²SCAN-D4, by up to 0.10 eV. The relaxed TaCl2⁻ is taken as the triplet in every method. In ωB97M-V, TaCl2(OEt) is a mixture of spins (⟨S²⟩ is 0.25, against 0.00 for a pure singlet), and no energy is corrected for that. Its own record has more doubts.", "ωB97M-V": 3.45, "PBE0-D3(BJ)": 3.49, "r²SCAN-D4": 3.73, "B2GP-PLYP-D3(BJ)": 3.65, "CCSD(T)": 3.59}], "agreement": {"margin": 0.05, "all methods": {"on_each_member's_sign": {"agree": 12, "disagree": 0}, "on_each_pair's_order": {"agree": 61, "disagree": 1, "too_close_to_tell": 4}}, "PBE0-D3(BJ) against ωB97M-V": {"on_each_member's_sign": {"agree": 12, "disagree": 0}, "on_each_pair's_order": {"agree": 63, "disagree": 1, "too_close_to_tell": 2}, "mean_difference": 0.17, "mean_absolute_difference_as_percent_of_the_mean_size": 6.3, "mean_absolute_difference_in_changes_between_members_as_percent_of_their_mean_size": 11.3}, "r²SCAN-D4 against ωB97M-V": {"on_each_member's_sign": {"agree": 12, "disagree": 0}, "on_each_pair's_order": {"agree": 61, "disagree": 1, "too_close_to_tell": 4}, "mean_difference": 0.387, "mean_absolute_difference_as_percent_of_the_mean_size": 14.4, "mean_absolute_difference_in_changes_between_members_as_percent_of_their_mean_size": 9.4}, "B2GP-PLYP-D3(BJ) against ωB97M-V": {"on_each_member's_sign": {"agree": 12, "disagree": 0}, "on_each_pair's_order": {"agree": 63, "disagree": 0, "too_close_to_tell": 3}, "mean_difference": 0.118, "mean_absolute_difference_as_percent_of_the_mean_size": 4.4, "mean_absolute_difference_in_changes_between_members_as_percent_of_their_mean_size": 8.3}, "CCSD(T) against ωB97M-V": {"on_each_member's_sign": {"agree": 12, "disagree": 0}, "on_each_pair's_order": {"agree": 64, "disagree": 0, "too_close_to_tell": 2}, "mean_difference": -0.00333, "mean_absolute_difference_as_percent_of_the_mean_size": 2.4, "mean_absolute_difference_in_changes_between_members_as_percent_of_their_mean_size": 6.6}}}]}